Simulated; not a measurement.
{"formula": "Fr2VSeS2", "space_group": "C2/m", "property": "refractive index and optical absorption", "method": {"name": "r²SCAN+rVV10 by independent particles, moved to HSE06's gap, without excitons, local fields, phonons or spin–orbit coupling", "program": "dft", "known_error": "In our tests on 54 crystals with direct gaps over 1.2 eV, it missed the refractive index measured below the gap by 3% on average, while Abbe numbers were about a quarter too high, and absorption near the edge was often only half the measured."}, "notes": ["The onsets share the error of HSE06's gap. We have no test on such crystals, and in our tests on other compounds of early transition metals HSE06 was usually wider than the measured gap, mostly an edge of absorption, by 0.4 to 1.0 eV.", "Coordinates of k are in the reciprocal axes of the conventional cell.", "The remaining notes are on the crystal's structure and ground state.", "Nearly all the compounds of Fr from which the hull is built are copies of like elements' compounds, so a missing competing phase is likelier than usual."], "caution": "Some of these results are doubtful; see the notes after them.", "structure": {"cell": {"a": 14.035, "b": 7.369, "c": 10.161, "beta": 125.86}, "sites": [["Fr", "4i", 0.073, 0, 0.3528], ["Fr", "4i", 0.2814, 0, 0.174], ["V", "4i", 0.3995, 0, 0.8432], ["Se", "4i", 0.3972, 0, 0.617], ["S", "4g", 0, 0.2612, 0], ["S", "4i", 0.225, 0, 0.782]], "relaxed_in": "r²SCAN+rVV10", "starting_structure": "a guess, made by putting other elements into another crystal's structure, with its cell estimated from like compounds, by learned potentials and a fit to DFT's volumes"}, "values": {"refractive_index_at_long_wavelengths": 2.12, "electronic_permittivity": 4.49, "refractive_index_at_589_nm": 2.29, "refractive_index_at_589_nm_by_polarisation": {"along b": 2.04, "at 4° from a": 2.3, "nearly perpendicular to the ab plane": 2.5}, "birefringence_at_long_wavelengths": 0.291, "birefringence_at_589_nm": 0.453, "abbe_number": null, "onset_of_direct_absorption_at_1_per_μm_eV": 2.19, "onset_above_band_gap_eV": 0.11, "onset_of_direct_absorption_at_10_per_μm_eV": 3.32, "direct_absorption_at_589_nm_per_μm": 0, "efficiency_of_an_ideal_solar_cell_0.5_μm_thick_by_direct_absorption_percent": 11.5}, "ground_state": {"method": "r²SCAN+rVV10", "program": "dft", "energy_above_hull_meV_per_atom": 4, "magnetic_order": "none"}, "notes_on_the_results": {"notes": ["Every transition is moved up by 1.17 eV, which makes the least direct gap 2.17 eV, as in HSE06. The band gap in HSE06 is 2.08 eV, and without phonons nothing is absorbed between the two.", "The transition across r²SCAN+rVV10's least direct gap, at a point near k = (0.02, 0.44, −0.01), is forbidden or nearly so: its Kane energy 2|p|²/m is under 0.01 eV. No transition at that point up to 3.0 eV higher has a mean Kane energy of 1 eV.", "Some polarisation reaches 1 per μm at 2.17 eV, but from 2.31 to 2.53 eV none does, and only at 2.75 eV do they all. The first polarisation lies nearly perpendicular to the ab plane and the last along b, 90° apart. In between, the strongest absorption falls back to 0.07 per μm, at 2.50 eV.", "Up to 9 eV, the mean ε₂, smoothed by 0.1 eV, has 6 peaks, of which the lowest in energy and the most prominent are 0.96 at 2.9 eV, 3.4 at 3.5 eV, 6.4 at 4.0 eV and 4.1 at 5.9 eV.", "The mean index rises by 0.1968 from 656 to 486 nm, for an Abbe number of 6.6, which doesn't count, since the crystal absorbs at or near those wavelengths.", "Sunlight (AM1.5G) offers 12.8 mA/cm² above the band gap of 2.08 eV, of which a film 500 nm thick on a mirror, with no reflection at its front, absorbs 7.1 by direct transitions. With only the radiative loss of a perfect absorber with that gap, a film's efficiency would be 11.5%. That is as uncertain as the absorption near the edge.", "The shift exceeds the gap that it corrects, so the strength of the absorption near the edge is uncertain.", "A weaker band lies below the main absorption, and the onset at 1 per μm may be either's.", "The remaining notes are on the crystal's structure and ground state.", "At its size, the gap in r²SCAN+rVV10 is typically 20 to 40% too narrow, by our tests, and can be under half the real one."]}, "run_times": {"this_property": ["HSE06 single point with band energies (12 atoms, 36 k-points, bands at 6 k-points): 45 s on 32 vCPUs (Intel Xeon).", "r²SCAN+rVV10 single point with independent-particle optics, 2 runs (12 atoms, 96 k-points): 40 s (1 k-point for the optics, 31 empty bands) and 9.3 min (83 empty bands, k·p interpolation between the k-points) on 16 vCPUs (Intel Xeon).", "Together these used 3.1 vCPU-hours."]}}